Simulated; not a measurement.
{"formula": "Au2InSnBi", "space_group": "C2/m", "property": "band gap", "method": {"name": "HSE06, without phonons or spin–orbit coupling, but for the values that name the coupling", "program": "dft", "known_error": "In our tests HSE06 closed several narrow gaps, of up to 0.3 eV, and an optical one of 0.75 eV. A zero can also be false where the real crystal has a lower symmetry."}, "values": {"band_gap_eV": 0.0, "band_gap_with_spin_orbit_eV": 0.0}, "structure": {"cell": {"a": 13.769, "b": 4.435, "c": 10.366, "beta": 128.35}, "sites": [["Au", "4i", 0.0915, 0, 0.2917], ["Au", "4i", 0.2193, 0, 0.8693], ["In", "4i", 0.1273, 0, 0.0477], ["Sn", "4i", 0.2594, 0, 0.6395], ["Bi", "4i", 0.4637, 0, 0.3211]], "relaxed_in": "r²SCAN+rVV10", "starting_structure": "a calculated one from the Alexandria database"}, "ground_state": {"method": "r²SCAN+rVV10", "program": "dft", "energy_above_hull_meV_per_atom": 76, "band_gap_eV": 0.0, "band_gap_with_spin_orbit_eV": 0.0, "magnetic_order": "none"}, "notes_on_the_results": {"notes": ["When HSE06 is made self-consistent with spin–orbit coupling, there is still no gap."]}, "run_times": {"this_property": ["HSE06 single point with band energies (10 atoms, 72 k-points, bands at 9 k-points): 43 s on 16 vCPUs (AMD EPYC).", "r²SCAN+SOC single point with band energies (10 atoms, 120 k-points, with a search for the band edges over many further k-points): 58 s on 16 vCPUs (AMD EPYC).", "HSE06+SOC single point with band energies (10 atoms, 72 k-points, bands at 4 k-points): 3.9 min on 32 vCPUs (AMD EPYC).", "r²SCAN single point (10 atoms, 45 k-points): 9 s on 4 vCPUs (AMD EPYC).", "r²SCAN single point (10 atoms, 384 k-points): 11 s on 16 vCPUs (AMD EPYC).", "r²SCAN single point with band energies (10 atoms, 180 k-points, bands at 270 k-points): 26 s on 16 vCPUs (AMD EPYC).", "Together these used 2.7 vCPU-hours."]}}